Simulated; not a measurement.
{"formula": "CsNiInCl6", "space_group": "P312", "property": "magnetic ground state among collinear orders", "method": {"name": "r²SCAN+U+rVV10 (U = 2.4 eV on Ni)", "program": "dft", "known_error": "On oxides and halides with a U in our tests, it told rightly whether a magnet has a net moment or is an antiferromagnet in 158 of 184, missed measured ordered moments by 0.3 μB on average, and gave an order to 10 of 11 that really have none. Its competing phases and elements may have used any of our builds. Put on one zero, their energies agreed within 0.13 meV per atom in nine of ten, but about one magnetic run in fifty ended in another state."}, "notes": ["The moments are spins alone, and a site's is that within a sphere whose radius is about 0.4 of its atom's shortest bond.", "In our tests on five chlorides and bromides, the gap in r²SCAN with a U was up to 1.5 eV too narrow."], "caution": "Some of these results are doubtful; see the notes after them.", "structure": {"cell": {"a": 6.364, "c": 7.831}, "sites": [["Cs", "1a", 0, 0, 0], ["Ni", "1d", "1/3", "2/3", 0.5], ["In", "1f", "2/3", "1/3", 0.5], ["Cl", "6l", 0.0128, 0.3709, 0.6798]], "relaxed_in": "r²SCAN+U+rVV10 (U = 2.4 eV on Ni)", "starting_structure": "a calculated one from the Alexandria database"}, "values": {"magnetic_order": "ferromagnetic", "kind_of_order_is_decided_in_this_method": false, "net_moment_μB_per_formula_unit": 2.0, "magnetisation_T": 0.085, "site_moments_μB": {"Ni": 1.69, "Cl": 0.04}}, "ground_state": {"method": "r²SCAN+U+rVV10", "program": "dft", "energy_above_hull_meV_per_atom": 42}, "notes_on_the_results": {"notes": ["The lowest orders that were compared lie within 1 meV per magnetic atom of each other, so in this method the crystal would order only below about 10 K, if at all, unless other pairs of spins couple more strongly.", "The magnetic order is undecided, since the lowest states are too close to rank with confidence. One of them has opposed spins and no net moment, and the values are for another.", "This is the lowest state found from five collinear starts. With the full k-points, and relaxed only where that promised a gain, the best other state, in which the share of Ni–Ni pairs that are opposed is 2/3 at 6.36 Å and none at 7.83 Å, lies within 0.1 meV per Ni of it. The gap depends on the order: in r²SCAN+U+rVV10 and on the same k-points, another state, with opposed spins and no net moment, has a gap that is 0.06 eV wider."]}}